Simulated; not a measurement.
{"formula": "YCu3Pt4O12", "space_group": "Im-3", "property": "magnetic ordering temperature, exchange couplings and magnons", "method": {"name": "r²SCAN linear response, with a classical Monte Carlo", "program": "The DFT code and UppASD 6.0.2"}, "notes": ["These values belong to the calculated collinear order, which may well not be the real one, and another order would have others.", "The spins are turned slightly, with all the electrons free to relax, and the energy is mapped on E = −Σ J e·e over pairs of unit vectors, so a positive J favours parallel spins.", "The response leaves out the U with which the crystal was relaxed.", "The Curie–Weiss temperature is much rougher than an ordering temperature, and can have the wrong sign where couplings compete.", "A coupling's neighbours are the number of such pairs that an atom of its first site has, on average.", "The values leave out spin–orbit coupling.", "The remaining notes are on the crystal's structure and ground state.", "r²SCAN+U can choose the wrong magnetic order, or give one to a crystal that really has none."], "caution": "Some of these results are doubtful; see the notes after them.", "values": {"curie_temperature_K": 68, "mean_field_temperature_K": 92, "curie_weiss_temperature_K": 92, "model_keeps_the_order": true, "magnon_bandwidth_meV": 106, "spin_wave_stiffness_meV_Å2": 620, "exchange_stiffness_pJ_per_m": 2.5, "mean_spins_with_what_they_induce_μB": {"Cu": 0.72}, "chief_couplings": [{"pair": "Cu–Cu", "distance_Å": 3.77, "neighbours": 4, "J_meV": 0.02}, {"pair": "Cu–Cu", "distance_Å": 5.34, "neighbours": 8, "J_meV": 0.08}, {"pair": "Cu–Cu", "distance_Å": 6.53, "neighbours": 8, "J_meV": 0.74}, {"pair": "Cu–Cu", "distance_Å": 7.55, "neighbours": 2, "J_meV": 7.1}, {"pair": "Cu–Cu", "distance_Å": 7.55, "neighbours": 4, "J_meV": 0.29}, {"pair": "Cu–Cu", "distance_Å": 10.67, "neighbours": 4, "J_meV": 0.23}, {"pair": "Cu–Cu", "distance_Å": 10.67, "neighbours": 8, "J_meV": -0.01}, {"pair": "Cu–Cu", "distance_Å": 12.51, "neighbours": 8, "J_meV": 0.05}, {"pair": "Cu–Cu", "distance_Å": 12.51, "neighbours": 16, "J_meV": 0.01}]}, "structure": {"cell": {"a": 7.545}, "sites": [["Y", "2a", 0, 0, 0], ["Cu", "6b", 0, 0.5, 0.5], ["Pt", "8c", 0.25, 0.25, 0.25], ["O", "24g", 0, 0.1653, 0.2989]], "relaxed_in": "r²SCAN+U (U = 3 eV on Cu)", "starting_structure": "a calculated one from the Open Quantum Materials Database"}, "ground_state": {"method": "r²SCAN+U", "program": "dft", "energy_above_hull_meV_per_atom": 101, "magnetic_order": "ferromagnetic", "kind_of_order_is_decided_in_this_method": false}, "notes_on_the_results": {"notes": ["An oxide or a halide without a gap is often a false metal, whose couplings can be far from the real crystal's.", "In this calculation it is a metal.", "All of one atom's couplings add up to: Cu +23.8 meV. The model fades them out between 12 and 24 Å, and each sum is of the faded ones, though the chief couplings are given whole.", "In the model this order is stable against every small turn, so no spiral, canting or other order lies lower.", "Moments this small change their size as they turn, which the model leaves out, so the temperatures may be wrong by a factor of two or more.", "The magnons are from linear spin-wave theory without anisotropy. The higher magnons would be broadened by the electrons' spin flips. The model holds these small moments at a fixed size, so its magnons may be far off.", "The response is on a k-mesh of 512 points, with a smearing of 0.1 eV.", "A metal's distant couplings converge slowly. In our test on 142 metals of up to 16 atoms, by the force theorem, a k-mesh 1.5 times as fine, with the couplings faded out by 36 Å, changed the mean-field temperature by a median 1%. It changed those stiffnesses and magnon speeds that we would give as values by a median 3%, and one in ten by over 14%, and it reversed the order's stability against small turns in 9 of the metals.", "The remaining notes are on the crystal's structure and ground state.", "The magnetic order is undecided, since the lowest states are too close to rank with confidence.", "The ground state's Fermi level lies about 0.2 eV above a gap of about 1.0 eV, with 1 electron between them for every 20 atoms.", "The crystal comes out as a metal with its U, which suits insulators: a U favours moments, and an order of charges or orbitals that would open a gap can be missed."]}, "run_times": {"this_property": ["r²SCAN single point (20 atoms, 4×4×4 k-mesh, spin-polarised, light settings): 39 s on 4 vCPUs (Intel Xeon).", "r²SCAN single point with exchange couplings (20 atoms, 8×8×8 k-mesh, spin-polarised): 10 min on 8 vCPUs (Intel Xeon).", "UppASD, classical Heisenberg Monte Carlo temperature scan with the model's ground state and spin waves (3 spins and 1,185 couplings per cell, supercells of some thousands of spins): 4.5 min on 2 vCPUs (AMD EPYC).", "Together these used 92 vCPU-minutes."]}}